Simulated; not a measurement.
{"formula": "LiGaO2", "space_group": "Pna2_1", "property": "the elastic constants, and the bulk, shear and Young's moduli", "method": {"name": "small strains, starting from the crystal as relaxed in revPBE", "program": "our DFT code", "run_in": "revPBE", "as_run": ["Our DFT code strained the relaxed crystal, in revPBE."], "in_general": "The cell is strained slightly along each independent direction, its atoms are relaxed, and the elastic constants are read from the stresses, in the ground state's own method and magnetic order. The moduli are Hill's means for a dense polycrystal at 0 K. They say how a perfect crystal gives at first, and nothing of when it yields or breaks. Our DFT code, VASP or ABINIT gives the forces and stresses, and our own scripts fit the constants to them. Outside our DFT code they also relax the atoms, and they correct VASP's stress for its cutoff."}, "notes": ["Our DFT code strained the relaxed crystal, in revPBE."], "structure": {"cell": {"a": 5.507, "b": 6.511, "c": 5.14}, "sites": [["Li", "4a", 0.0829, 0.1246, 0], ["Ga", "4a", 0.08, 0.6261, -0.0045], ["O", "4a", 0.068, 0.6123, 0.6284], ["O", "4a", 0.0939, 0.1387, 0.6036]], "relaxed_in": "revPBE", "starting_structure": "a measured one from the Crystallography Open Database"}, "values": {"bulk_modulus_in_GPa": 79, "shear_modulus_in_GPa": 46, "Young's_modulus_in_GPa": 116}, "notes_on_the_results": {"notes": ["Elastic constants in GPa (atoms relaxed under strains of about 1%, x along a and y in the plane of a and b): C₁₁ = 157, C₁₂ = 57.9, C₁₃ = 41.7, C₂₂ = 128, C₂₃ = 42.9, C₃₃ = 144, C₄₄ = 48.2, C₅₅ = 40.1, C₆₆ = 50.6.", "A polycrystal, by Hill's mean: bulk modulus 78.9 GPa, shear modulus 46.4 GPa, Young's modulus 116 GPa, Poisson's ratio 0.25."]}, "run_times": {"this_calculation": ["Our DFT code, revPBE relaxation in a fixed cell for the elastic constants, 6 runs (16 atoms, 96 k-points): from 9 s (5 steps) to 20 s (6 steps) on 16 vCPUs, summing to 88 s.", "Our DFT code, revPBE relaxation in a fixed cell for the elastic constants (16 atoms, 96 k-points, 1 step): 11 s on 4 vCPUs (AMD EPYC).", "Together these used 24 vCPU-minutes."]}}